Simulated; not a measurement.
{"formula": "Ca2SnGeN4", "space_group": "Pmn2_1", "property": "electric field gradients and quadrupole couplings", "method": {"name": "r²SCAN", "program": "dft", "known_error": "In our tests on 74 crystals, 83 quadrupole couplings of various elements lay typically 10% from the measured ones, and within 25% four times in five, though small ones can be far off."}, "notes": ["The gradients are for atoms at rest. Vzz is the tensor's principal value of largest size. A coupling is the size of eQVzz/h, for the isotope's tabulated quadrupole moment Q (Stone, IAEA, INDC(NDS)-0833, 2021). A site's number counts its element's sites in the structure's order.", "Spin–orbit coupling is left out, which can move the gradients at and beside Sn. In our tests it moved some heavy elements' by next to nothing, and Bi's in Bi₂Se₃ by over half.", "The remaining notes are on the crystal's structure and ground state.", "The gap in r²SCAN is typically 20 to 30% too narrow, by our tests."], "caution": "Some of these results are doubtful; see the notes after them.", "structure": {"cell": {"a": 6.753, "b": 6.608, "c": 5.441}, "sites": [["Ca", "4b", 0.2484, 0.1703, 0], ["Sn", "2a", 0, 0.3564, 0.4799], ["Ge", "2a", 0, 0.6546, 0.9745], ["N", "2a", 0, 0.3951, 0.1025], ["N", "2a", 0, 0.6341, 0.6358], ["N", "4b", 0.234, 0.8088, 0.053]], "relaxed_in": "r²SCAN", "starting_structure": "a calculated one from the Alexandria database"}, "values": {"sites": {"Ca": {"Vzz_1e21_V_per_m2": -4.63, "asymmetry": 0.25, "isotope": "43Ca", "quadrupole_coupling_size_MHz": 4.57, "highest_NQR_line_MHz": 0.973}, "Sn": {"Vzz_1e21_V_per_m2": -6.61, "asymmetry": 0.41}, "Ge": {"Vzz_1e21_V_per_m2": -3.39, "asymmetry": 0.08, "isotope": "73Ge", "quadrupole_coupling_size_MHz": 16.1, "highest_NQR_line_MHz": 2.68}, "N1": {"Vzz_1e21_V_per_m2": -6.02, "asymmetry": 0.78, "Vzz_axis": "along a", "isotope": "14N", "quadrupole_coupling_size_MHz": 2.98, "highest_NQR_line_MHz": 2.81}, "N2": {"Vzz_1e21_V_per_m2": -5.85, "asymmetry": 0.89, "Vzz_axis": "along a", "isotope": "14N", "quadrupole_coupling_size_MHz": 2.89, "highest_NQR_line_MHz": 2.81}, "N3": {"Vzz_1e21_V_per_m2": 6.31, "asymmetry": 0.57, "Vzz_axis": "along a", "isotope": "14N", "quadrupole_coupling_size_MHz": 3.12, "highest_NQR_line_MHz": 2.78}}}, "ground_state": {"method": "r²SCAN", "program": "dft", "energy_above_hull_meV_per_atom": 96, "magnetic_order": "none"}, "notes_on_the_results": {"notes": ["By Löwdin's projections, N1's p orbital along the axis of Vzz holds 1.64 electrons, and the two across it 1.39 each on average; N2's p orbital along the axis of Vzz holds 1.63 electrons, and the two across it 1.39 each on average; N3's p orbital along the axis of Vzz holds 1.27 electrons, and the two across it 1.55 each on average. These counts move charge from anions to cations, so they compare only between sites with like neighbours, and to about 0.03 electron. In our tests such counts followed large changes of a gradient, but not always those of about 10%.", "Where the asymmetry is near 1, Vzz's sign and axis say little."]}, "run_times": {"this_property": ["r²SCAN single point with electric field gradients (16 atoms, 160 k-points): 25 s on 4 vCPUs (AMD EPYC).", "r²SCAN single point (16 atoms, 160 k-points): 37 s on 4 vCPUs (AMD EPYC).", "Together these used 4.1 vCPU-minutes."]}}